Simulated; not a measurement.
{"formula": "Rb4CdF6", "space_group": "R-3c", "property": "electric field gradients and quadrupole couplings", "method": {"name": "r²SCAN", "program": "dft", "known_error": "In our tests on 74 crystals, 83 quadrupole couplings of various elements lay typically 10% from the measured ones, and within 25% four times in five, though small ones can be far off."}, "notes": ["The gradients are for atoms at rest. Vzz is the tensor's principal value of largest size. A coupling is the size of eQVzz/h, for the isotope's tabulated quadrupole moment Q (Stone, IAEA, INDC(NDS)-0833, 2021). A site's number counts its element's sites in the structure's order.", "The remaining notes are on the crystal's structure and ground state.", "The gap of a halide in r²SCAN is typically 25 to 35% too narrow, by our tests."], "structure": {"cell": {"a": 10.659, "c": 13.401}, "sites": [["Rb", "6a", 0, 0, 0.25], ["Rb", "18e", 0.3647, 0, 0.25], ["Cd", "6b", 0, 0, 0], ["F", "36f", 0.0236, 0.1819, 0.4025]], "relaxed_in": "r²SCAN", "starting_structure": "a calculated one from the Alexandria database"}, "values": {"sites": {"Rb1": {"Vzz_1e21_V_per_m2": -9.69, "asymmetry": 0.0, "Vzz_axis": "along c", "isotope": "87Rb", "quadrupole_coupling_size_MHz": 31.3, "highest_NQR_line_MHz": 15.6}, "Rb2": {"Vzz_1e21_V_per_m2": -3.89, "asymmetry": 0.06, "Vzz_axis": "at 27° to its shortest bond (to F)", "isotope": "87Rb", "quadrupole_coupling_size_MHz": 12.6, "highest_NQR_line_MHz": 6.29}, "Cd": {"Vzz_1e21_V_per_m2": 0.08, "asymmetry": 0.0}, "F": {"Vzz_1e21_V_per_m2": 4.65, "asymmetry": 0.16}}}, "ground_state": {"method": "r²SCAN", "program": "dft", "energy_above_hull_meV_per_atom": 1, "magnetic_order": "none"}, "run_times": {"this_property": ["r²SCAN single point with electric field gradients (22 atoms, 108 k-points): 28 s on 4 vCPUs (Intel Xeon)."]}}